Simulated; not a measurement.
{"material": "amorphous Si₆₂N₃₈ at 2.821 g/cm³", "family": "covalent amorphous films", "design": {"base": "Si", "second": "N", "second_percent": 38, "third": null, "third_percent": 0, "fourth": null, "fourth_percent": 0, "packing": 104}, "nominal_atomic_percent": {"N": 38.0, "Si": 62.0}, "method": "One cell of this glass, which learned potentials quenched from the melt and DFT then relaxed. One cell's values scatter about the glass's. Springs hindered gas molecules from forming while it was hot, and where there is Si they also hinder any O from bonding to C or H. The density is an input. So fast a quench leaves far more dangling bonds than a real film has, and the composition may really crystallise or unmix. VASP then calculated the cells in r²SCAN+rVV10 at one k-point, without spin. A cell counts as relaxed if no force is over 0.15 eV/Å. A learned potential proposes how the ions follow a strain or a field, and directions in which it slides are pinned. That can leave one cell's modulus a fifth too high. The moduli are Voigt's averages, an upper bound. Neighbours are counted within 0.4 Å of the sum of their covalent radii but not across four-membered rings, and their means are over the atoms other than hydrogen. The mean bond length averages each kind of bond's median, and leaves out bonds to hydrogen. The formation energy is from the elements' crystals and molecules, whose runs had their own cutoff and k-meshes, with no correction. The electrons' responses are plain r²SCAN's. The spectrum is of independent electrons on a finer mesh, with the empty bands raised by HSE06's shift. The index is at 633 nm, from ε∞ in a finite field, with that spectrum's dispersion. A defect's absorption can pull a cell's index below √ε∞.", "check_against_measurements": {"summary": "Against measurements on deposited films, at their measured densities, this method's mean error, and its root-mean-square error in a change, were: Young's modulus 15% high and 31% (9 cases, and 4 with no value); index 31% high and 76% (10 cases, and 7 with no value); dielectric constant κ 4% low and 23% (13 cases, and 1 with no value). Over amorphous materials of all sorts, they were 1% high and 2% for 50 bond lengths, and 1% high and 13% for 53 coordination numbers. The index did no better than predicting no change. No formation energy or thermal conductivity was compared.", "properties": {"Young's modulus": {"bar": "missed, with an error in a change of 31%, against a bar of 22% and 143% for predicting no change", "least_change_taken_as_resolved": "37%"}, "dielectric constant κ": {"bar": "missed, with an error in a change of 23%, against a bar of 15% and 40% for predicting no change", "least_change_taken_as_resolved": "27%"}, "mean bond length": {"bar": "missed, with an error in a change of 2.7% among films, against a bar of 2% and 22% for predicting no change", "least_change_taken_as_resolved": "4%"}, "mean coordination number": {"bar": "missed, with an error in a change of 13% (15% among films), against a bar of 10% and 69% for predicting no change", "least_change_taken_as_resolved": "17%"}}, "failed": {"refractive index": "an error in a change of 76%, against a bar of 3.5% and 18% for predicting no change"}}, "atoms_in_the_cell": {"N": 38, "Si": 62}, "density_g_per_cm3": 2.821, "youngs_modulus_gpa": 192.207, "mean_coordination": 3.68, "mean_bond_length_angstrom": 1.988, "formation_energy_ev_per_atom": -0.571, "pressure_gpa": 0.202, "bulk_modulus_gpa": 134.918, "shear_modulus_gpa": 76.118, "hse06_gap_between_levels_at_gamma_ev": 0.288, "failures": ["It gave no response to a field. Its ε∞ was very uneven or far too large, as a level in the gap can make it, and is left out."], "structure_from_the_learned_potential": {"cubic_cell_side_angstrom": 11.02, "positions_angstrom": {"N": [[4.641, 0.544, 6.629], [5.611, 8.233, 1.518], [3.566, 2.82, 5.075], [6.576, 0.852, 8.678], [8.639, 4.837, 10.989], [5.0, 2.982, 7.757], [2.663, 8.826, 8.208], [3.933, 0.988, 9.475], [8.043, 7.229, 7.702], [8.278, 9.465, 9.319], [4.018, 0.296, 3.982], [5.159, 2.646, 2.798], [6.88, 4.596, 4.064], [3.285, 5.213, 0.184], [9.831, 7.065, 9.775], [1.751, 10.788, 2.275], [1.615, 1.448, 11.003], [7.081, 4.625, 7.017], [3.71, 4.926, 3.085], [2.374, 2.568, 2.402], [5.664, 9.841, 10.249], [9.502, 4.962, 2.839], [4.426, 7.389, 10.006], [1.647, 7.275, 10.205], [0.104, 9.513, 9.31], [0.805, 6.294, 1.577], [5.864, 4.963, 9.682], [9.547, 4.85, 8.217], [5.972, 5.111, 1.377], [0.558, 4.81, 10.185], [7.808, 3.013, 1.879], [6.431, 9.548, 7.374], [7.149, 7.223, 10.537], [9.029, 5.825, 5.497], [1.584, 0.617, 8.203], [10.646, 3.125, 1.146], [4.092, 0.649, 1.169], [2.94, 9.645, 10.9]], "Si": [[7.634, 8.519, 6.613], [0.505, 9.742, 5.798], [2.461, 1.132, 1.457], [10.965, 1.992, 4.205], [6.992, 8.623, 2.525], [6.958, 5.499, 10.951], [4.988, 1.326, 8.154], [0.699, 10.894, 3.673], [5.882, 10.507, 6.028], [1.294, 9.935, 8.092], [9.933, 5.348, 9.84], [9.334, 8.009, 2.948], [0.744, 3.227, 2.503], [2.946, 5.296, 7.773], [1.343, 1.116, 6.517], [5.726, 8.18, 10.828], [4.99, 0.903, 2.625], [6.413, 3.821, 2.538], [3.491, 1.108, 5.433], [4.867, 6.895, 5.746], [8.872, 2.403, 5.059], [4.054, 7.94, 2.332], [9.571, 10.279, 3.163], [4.224, 3.789, 6.384], [0.877, 3.408, 5.831], [4.256, 5.604, 1.595], [6.16, 8.47, 4.712], [4.258, 5.659, 9.722], [0.105, 8.073, 10.256], [9.7, 1.649, 9.122], [1.624, 5.81, 0.112], [6.344, 3.875, 8.427], [9.677, 10.394, 9.749], [2.92, 7.566, 6.991], [4.246, 10.799, 10.697], [3.268, 6.282, 4.127], [7.463, 2.093, 9.549], [8.311, 7.732, 9.355], [8.607, 4.64, 4.306], [6.049, 4.894, 5.605], [6.999, 10.95, 2.474], [10.234, 7.083, 5.034], [3.996, 9.544, 4.161], [1.197, 5.708, 5.102], [2.227, 9.276, 1.502], [10.932, 1.768, 0.126], [7.714, 1.519, 0.903], [9.925, 1.264, 6.785], [6.747, 10.201, 8.941], [3.647, 3.249, 3.376], [9.164, 3.984, 1.425], [1.425, 3.89, 8.906], [8.459, 5.646, 7.123], [10.554, 3.523, 7.68], [2.291, 1.632, 9.42], [0.249, 5.377, 2.942], [9.616, 0.108, 0.938], [2.967, 8.293, 9.829], [9.246, 10.109, 5.97], [7.71, 0.435, 4.651], [0.211, 8.001, 1.53], [2.111, 8.324, 4.94]]}}, "structure_relaxed_by_dft": {"cubic_cell_side_angstrom": 11.02, "positions_angstrom": {"N": [[4.487, 0.534, 6.712], [5.629, 8.233, 1.517], [3.585, 2.836, 5.083], [6.544, 0.868, 8.693], [8.668, 4.843, 11.005], [5.026, 2.985, 7.739], [2.625, 8.798, 8.192], [3.906, 1.005, 9.517], [8.041, 7.289, 7.667], [8.261, 9.487, 9.297], [4.027, 0.321, 4.03], [5.194, 2.637, 2.792], [6.927, 4.618, 4.048], [3.312, 5.174, 0.128], [9.827, 7.061, 9.756], [1.776, 10.76, 2.325], [1.6, 1.397, 0.013], [7.089, 4.657, 7.0], [3.753, 4.916, 3.063], [2.399, 2.54, 2.422], [5.649, 9.842, 10.262], [9.581, 4.966, 2.858], [4.429, 7.394, 9.985], [1.651, 7.253, 10.184], [0.077, 9.494, 9.31], [0.853, 6.262, 1.537], [5.897, 4.968, 9.659], [9.519, 4.876, 8.215], [6.0, 5.083, 1.349], [0.561, 4.793, 10.158], [7.85, 3.026, 1.89], [6.354, 9.572, 7.398], [7.149, 7.221, 10.508], [9.064, 5.898, 5.5], [1.558, 0.551, 8.19], [10.664, 3.094, 1.171], [4.114, 0.617, 1.202], [2.934, 9.629, 10.914]], "Si": [[7.578, 8.604, 6.605], [0.32, 9.432, 5.751], [2.477, 1.097, 1.485], [10.959, 1.987, 4.266], [7.022, 8.609, 2.504], [6.983, 5.495, 10.948], [4.944, 1.339, 8.182], [0.696, 10.844, 3.732], [5.764, 10.57, 6.088], [1.223, 9.868, 8.033], [9.939, 5.345, 9.84], [9.393, 7.947, 2.916], [0.767, 3.185, 2.537], [2.958, 5.264, 7.772], [1.305, 1.235, 6.56], [5.726, 8.178, 10.823], [5.033, 0.892, 2.646], [6.44, 3.829, 2.536], [3.415, 1.13, 5.463], [4.897, 6.906, 5.706], [8.864, 2.474, 5.163], [4.051, 7.887, 2.299], [9.627, 10.207, 3.136], [4.257, 3.815, 6.378], [0.898, 3.493, 5.858], [4.285, 5.609, 1.548], [6.142, 8.551, 4.688], [4.282, 5.658, 9.695], [0.105, 8.053, 10.251], [9.719, 1.662, 9.132], [1.652, 5.775, 0.074], [6.381, 3.872, 8.408], [9.663, 10.401, 9.755], [2.978, 7.542, 6.995], [4.236, 10.794, 10.72], [3.328, 6.296, 4.072], [7.465, 2.087, 9.553], [8.309, 7.75, 9.332], [8.662, 4.678, 4.32], [6.08, 4.93, 5.573], [7.085, 10.978, 2.622], [10.314, 7.146, 5.078], [4.003, 9.57, 4.1], [1.24, 5.785, 5.043], [2.222, 9.246, 1.52], [10.91, 1.72, 0.164], [7.7, 1.531, 0.931], [9.934, 1.192, 6.776], [6.716, 10.215, 8.952], [3.682, 3.245, 3.376], [9.208, 3.995, 1.441], [1.4, 3.845, 8.881], [8.459, 5.702, 7.111], [10.501, 3.546, 7.641], [2.247, 1.57, 9.433], [0.34, 5.348, 2.909], [9.581, 0.056, 0.954], [2.959, 8.29, 9.82], [9.075, 10.218, 5.714], [7.432, 0.674, 4.828], [0.225, 7.952, 1.515], [2.173, 8.303, 4.926]]}}, "run_times": ["melt and quenches on learned NEPs in LAMMPS, and an anneal on PET-MAD-S 1.6, 6 runs (100 atoms): 3,993 to 5,210 s each on 4 vCPUs (AMD EPYC).", "r²SCAN+rVV10 relaxation in VASP, 6 runs (100 atoms): 553 to 1,040 s each on 16 vCPUs (AMD EPYC, Intel Xeon).", "r²SCAN response to a field in VASP, 4 runs (100 atoms): 766 to 2,353 s each on 16 vCPUs (AMD EPYC, Intel Xeon).", "r²SCAN+rVV10 force constants in VASP, 4 runs (100 atoms): 355 to 595 s each on 16 vCPUs (AMD EPYC).", "r²SCAN+rVV10 elastic constants in VASP, 6 runs (100 atoms): 586 to 1,538 s each on 16 vCPUs (AMD EPYC, Intel Xeon).", "HSE06 levels in VASP, 4 runs (100 atoms): 106 to 159 s each on 16 vCPUs (AMD EPYC).", "r²SCAN optical spectrum in VASP, 4 runs (100 atoms): 337 to 503 s each on 16 vCPUs (AMD EPYC)."]}